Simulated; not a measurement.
{"formula": "La3Ni8Zn3", "space_group": "Immm", "property": "relaxed structure and formation energy", "method": {"name": "r²SCAN", "program": "dft", "known_error": "On alloys and other crystals with few anions or none in our tests, it missed measured formation enthalpies by 0.05 eV per atom and volumes by 1.5% on average. Its competing phases and elements may have used any of our builds. Put on one zero, their energies agreed within 0.13 meV per atom in nine of ten, but about one magnetic run in fifty ended in another state."}, "notes": ["A learned potential took the relaxation's first steps, and DFT finished it. No distortion of lower symmetry was looked for, except any that an order of spins or orbitals brings, so the crystal may be unstable against one.", "The hull is built from a list of measured and predicted phases of these elements, in the same method. Most of those were relaxed by a learned potential and then loosely by DFT, which in a few left the potential's cell as it was.", "In our tests the cohesive energies of 22 transition metals missed by 0.4 eV per atom on average, and a compound carries its elements' errors in proportion.", "The states at the Fermi level are averaged over about 0.1 eV.", "A label such as La1 counts that element's sites, in the structure's order.", "The formation energy is relative to double hcp La, ferromagnetic fcc Ni and hcp Zn.", "Our list of phases has no other structure of this formula, so none was compared."], "values": {"formation_energy_eV_per_atom": -0.274, "energy_above_hull_meV_per_atom": 60, "cohesive_energy_eV_per_atom": 4.09, "band_gap_eV": 0.0, "states_at_fermi_level_per_eV_per_atom": 0.61, "unenhanced_sommerfeld_coefficient_mJ_per_K2_per_mol_of_atoms": 1.45, "density_g_per_cm3": 7.72, "volume_Å3_per_atom": 16.63, "magnetic_order": "none", "dimensions_of_bonding": 3, "is_polar": false, "nearest_neighbours_Å": {"Ni–Ni": 2.42, "Ni–Zn": 2.43, "La–Ni": 2.69}, "neighbours": {"La1": "4 Ni at 2.84 Å, 4 Zn at 3.26 Å and 2 La at 3.61 Å", "La2": "12 Ni (2 at 2.69 and 10 at 3.03 to 3.43 Å, the nearest two 176° apart), 4 Zn (2 at 3.27 and 2 at 3.29 Å) and 1 La at 3.61 Å", "Ni1": "4 Ni (1 at 2.42, 2 at 2.43 and 1 at 2.60 Å), 3 Zn (2 at 2.43 and 1 at 2.45 Å) and 3 La (1 at 2.84 and 2 at 3.18 Å)", "Ni2": "5 Ni (1 at 2.42, 2 at 2.43 and 2 at 2.53 Å), 1 Zn at 2.53 Å and 3 La (1 at 2.69 and 2 at 3.03 Å)", "Zn1": "4 Ni at 2.45 Å, 4 Zn at 2.91 Å and 4 La at 3.27 Å", "Zn2": "6 Ni (4 at 2.43 and 2 at 2.53 Å), 2 Zn at 2.91 Å and 4 La (2 at 3.26 and 2 at 3.29 Å)"}, "lowest_mixture_of_other_formulas": [{"formula": "LaNi2Zn", "space_group": "R-3m", "share_of_atoms": 0.571, "formation_energy_eV_per_atom": -0.358, "structure_is_from": "OQMD"}, {"formula": "LaNi4Zn", "space_group": "Cmmm", "share_of_atoms": 0.429, "formation_energy_eV_per_atom": -0.304, "structure_is_by_analogy": true}], "energy_above_that_mixture_meV_per_atom": 60}, "structure": {"cell": {"a": 4.096, "b": 9.214, "c": 12.338}, "sites": [["La", "2a", 0, 0, 0], ["La", "4i", 0, 0, 0.2929], ["Ni", "8l", 0, 0.2745, 0.1054], ["Ni", "8l", 0, 0.2922, 0.3011], ["Zn", "2d", 0.5, 0, 0.5], ["Zn", "4h", 0, 0.2248, 0.5]], "relaxed_in": "r²SCAN", "before_relaxation": {"source": "a calculated one from the Alexandria database", "space_group": "Immm", "cell": {"a": 4.141, "b": 9.244, "c": 12.468}, "sites": [["La", "2a", 0, 0, 0], ["La", "4i", 0, 0, 0.2939], ["Ni", "8l", 0, 0.2735, 0.1062], ["Ni", "8l", 0, 0.2976, 0.3013], ["Zn", "2d", 0.5, 0, 0.5], ["Zn", "4h", 0, 0.2264, 0.5]]}}, "notes_on_the_results": {"notes": ["No lower state came from starting with parallel or opposed spins."]}, "run_times": {"relaxation_and_ground_state": ["The learned potential PET-OMat, first guess at the structure, which DFT may not use (14 atoms): 5 s on 4 vCPUs (AMD EPYC).", "r²SCAN single point, 9 runs (14 atoms): from 17 s (135 k-points, light settings) to 64 s (135 k-points, spin-polarised, light settings) on 4 vCPUs, summing to 5.8 min.", "r²SCAN single point, 3 runs (14 atoms): from 9 s to 26 s (both of those: 135 k-points, spin-polarised, light settings) on 16 vCPUs (Intel Xeon), summing to 45 s.", "r²SCAN relaxation (14 atoms, 160 k-points, 6 steps): 7 s on 16 vCPUs (AMD EPYC).", "r²SCAN single point with band energies (14 atoms, 288 k-points, bands at 204 k-points): 32 s on 16 vCPUs (Intel Xeon).", "Together these used 46 vCPU-minutes."]}}